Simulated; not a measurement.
{"formula": "PrPt2", "space_group": "Fd-3m", "property": "relaxed structure and ground state", "method": {"name": "BLYP", "program": "our DFT code", "in_general": "The crystal is relaxed with density functional theory in our DFT code, a plane-wave PAW code, using BLYP, a GGA functional, with spin. DFT starts from a learned potential's guess (PET-MAD or PET-OMat) where that lies near the starting structure, and from the starting structure too where the guess goes far. A few collinear magnetic orders are tried wherever a moment survives, and the relaxation keeps the starting symmetry unless such an order lowers it. All this is at 0 K, for perfectly ordered crystals, without zero-point energy, spin–orbit coupling, a Hubbard U or long-range dispersion forces.", "caveats": ["Holding 4f in the core can leave false steps in formation energy against La and Lu, which keep it in the valence. We haven't measured them in BLYP. A frozen 4f shell overstates the lanthanides' contraction. In our r²SCAN tests against measured cells, insulators' volumes were typically 2% too large with Pr or Nd and 1 to 2% too small with Dy to Tm, against 0.5% too large with Y, La or Lu.", "Our PAW files hold the 4f electrons of Pr in the core, as those of a trivalent ion, so its 4f moments and levels are left out unless a method treats that shell by name."]}, "notes": ["Pr is calculated as trivalent, with its 4f electrons held in the core, so their moment and levels are left out. Its PAW file is pslibrary's, regenerated by Quantum ESPRESSO 7.5's atomic code with an added f projector that was set by agreement with VASP.", "Holding 4f in the core can leave false steps in formation energy against La and Lu, which keep it in the valence. We haven't measured them in BLYP. A frozen 4f shell overstates the lanthanides' contraction. In our r²SCAN tests against measured cells, insulators' volumes were typically 2% too large with Pr or Nd and 1 to 2% too small with Dy to Tm, against 0.5% too large with Y, La or Lu."], "values": {"volume_Å3_per_atom": 21.24, "density_g_per_cm3": 13.84, "formation_energy_eV_per_atom": -1.065, "band_gap_eV": 0.0, "magnetic_order_without_4f_moments": "none"}, "structure": {"origin_choice": 2, "cell": {"a": 7.988}, "sites": [["Pr", "8a", 0.125, 0.125, 0.125], ["Pt", "16d", 0.5, 0.5, 0.5]], "relaxed_in": "BLYP", "starting_structure": "a measured one from the Crystallography Open Database", "before_relaxation": {"space_group": "Fd-3m", "origin_choice": 2, "cell": {"a": 7.709}, "sites": [["Pr", "8a", 0.125, 0.125, 0.125], ["Pt", "16d", 0.5, 0.5, 0.5]]}}, "measured": ["Measured at an unlisted temperature: a = 7.709 Å (Cryst. Electr. Field Eff. f-Electron Magn., Proc. 4th Int. Conf. 1981, 13, 1982; COD 1538203). The relaxed volume is 11.3% larger."], "notes_on_the_results": {"notes": ["Relaxed PrPt₂: space group Fd-3m, 6 atoms in the primitive cell, 21.24 Å³ per atom, 13.84 g/cm³", "Neighbours: Pr has 12 Pt at 3.31 Å and 4 Pr at 3.46 Å. Pt has 6 Pt at 2.82 Å and 6 Pr at 3.31 Å [icosahedron].", "Formation energy: −1.065 eV per atom, from double hcp Pr (space group P6_3/mmc) and fcc Pt (space group Fm-3m).", "Magnetism: no moments. No lower state came from starting with parallel spins. Pr's 4f moment is left out, since its 4f electrons are held in the core.", "Band gap (BLYP): none, so it is a metal. The density of states at the Fermi level, averaged over about 0.1 eV, is 0.33 per eV per atom."]}, "run_times": {"this_calculation": ["The learned potential PET-OMat, first guess at the structure, which DFT may not use (6 atoms): 7 s on 4 vCPUs (Intel Xeon).", "Our DFT code, BLYP single point, 5 runs (6 atoms): from 2 s (7×7×7 k-mesh, light settings) to 4 s (7×7×7 k-mesh, spin-polarised, light settings) on 4 vCPUs (AMD EPYC), summing to 16 s.", "Our DFT code, BLYP relaxation (6 atoms, 7×7×7 k-mesh, 6 steps): 10 s on 4 vCPUs (AMD EPYC).", "Our DFT code, BLYP single point with band energies (6 atoms, 7×7×7 k-mesh, bands at 72 k-points): 4 s on 4 vCPUs (AMD EPYC).", "Together these used 2.5 vCPU-minutes."]}}